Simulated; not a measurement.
{"film": "amorphous In–Ga oxide (In:Ga = 2:1)", "defect": "one added H", "method": "Plane-wave PAW DFT in VASP 6.6.1, with the potentials In_d, Ga_d_GW, Zn, O and H, at 450 eV, in a periodic amorphous cell of about 72 metal atoms, made self-consistent at the one k-point (¼, ¼, ¼). Each run begins with a rough one in PBEsol, which in a charged cell gives a BRMIX warning, as it starts from neutral atoms. Every run is a single point at a structure that r²SCAN relaxed in our DFT code, in a cell that a learned potential had quenched. A defect's structure is a minimum from a search about one site. It needn't be the lowest there, nor its charge the stable one. The cell has one defect for about 100 O, and a uniform background cancels any charge. Its O are matched to the perfect film's by the least movement, which also names any vacant site, and a distance from the defect is from the nearest of that site and its H. r²SCAN and LAK are meta-GGAs, and HSE06 is a screened hybrid. A quadrupole coupling, as NMR sees it, is C_Q = eQV_zz/h, where V_zz is the largest principal value in size of the electric field gradient at the nucleus, with the atoms at rest and no spin. η is that tensor's asymmetry, from 0 to 1, and near 1 the sign of C_Q means little. Q is 2.85783 for ²H, −25.58 for ¹⁷O, 772 for ¹¹⁵In, 107 for ⁷¹Ga and 122 for ⁶⁷Zn, in mb (Pyykkö, Mol. Phys. 116, 1328, 2018), the last good to 8%. The cores are frozen, so their polarisation is left out. The atoms described are any H, any hydroxyl's O, the nearest metal to any H on metal and, where electrons are trapped, the nearby metal or pair of metals whose spheres gain most s electrons in r²SCAN. Beside an H, those must also match the metals that hold the electrons in our DFT code. If that leaves no O or no metal, the most changed one is added, which is that within 4 Å whose 1s level the defect moves most, up or down. In, Ga and Zn count as bonded to O within 2.65, 2.35 and 2.5 Å, and to H within 2.45, 2.2 and 2.25, and H to O within 1.3.", "film's_making": "The film is modelled by 8 cubic, periodic and stoichiometric cells of 180 atoms, with no surface and no hydrogen of their own. A learned potential cooled each from a melt, at 10 K/ps from 1,900 to 700 K, at no pressure. r²SCAN relaxed the cells to zero pressure, though a cube keeps a shear stress of about 1 GPa, and aged them: it put a vacancy (neutral, and +2) or a proton at each O, or a hydride beside each metal atom, relaxed, undid that and relaxed again, and kept any form that was over 0.04 eV lower with no O–O or metal–metal bond. A wider search can still find lower ones. A sputtered or ALD film isn't made so, and its structure may differ.", "known_errors": "Against PySCF's r²SCAN with all electrons in 11 small molecules, the gradients at In, Ga and Zn were on average 10 to 12% too small with the usual potentials, and 2 to 4% with semicore ones, which free the next s and p shells. With either they were about 4% too small at O, and 3% too large at H. In four cells of amorphous InGaZnO₄, semicore potentials raised In's by 10%, Ga's by 9% and Zn's by 4%. No value here is corrected for that. In five defects' cells with the usual potentials, a cutoff of 600 eV or four k-points moved an element's in r²SCAN by under 1% on average. No larger cell was tried, and no second code has repeated a film.", "lab_check": "Against seven measured couplings of Zn, Ga and O in crystalline oxides and hydroxides, r²SCAN's median miss was 20%, which misses our bar of 15%, LAK's 20% and HSE06's 18%. r²SCAN's were 20 to 26% too small at three Ga, 43% at the one Zn, and up to 17% too large at three O. With semicore potentials, which we tried afterwards, its median miss was 18%. We found none at In or H, or in a film.", "series": "Quadrupole couplings: added H atoms in amorphous In–Ga oxide (In:Ga = 2:1)", "cell": {"name": "cell 4, site 80", "atoms_with_no_defect": "In48 Ga24 O108", "side_Å": 13.19, "film's_density_g/cm³": 6.44}, "charge": "−1", "hydrogen_is": "H on metal", "atoms_within_4_Å_of_the_defect_or_described_below,_by_their_numbers_in_this_cell,_xyz_in_Å": "H 180: 0.00 0.00 0.00; In 23: -1.58 -0.27 0.81; In 40: -0.13 1.85 -1.30; O 148: 1.86 0.36 -1.64; O 166: -1.73 1.84 0.18; Ga 67: 0.62 -0.83 -2.32; O 110: -0.19 -2.19 -1.37; O 164: -0.96 -2.35 1.41; O 130: 1.21 2.64 0.14; O 101: -0.79 0.24 -2.82; O 82: 2.45 -1.76 0.68; In 37: 0.73 -3.06 0.29; O 80: 0.88 1.09 2.86; O 171: -3.29 -0.30 -0.37; O 144: -1.90 -0.09 2.87; Ga 65: 0.96 2.69 1.95; In 16: 3.50 -0.40 -0.51", "about_this_form": ["This form came from a search for H on metal, which usually isn't the lowest at this charge: in r²SCAN a hydroxyl beside a metal–metal bond is often lower."], "nuclei": [{"nucleus": "²H of atom 180", "is": "an H on metal", "neighbours_(and_how_many_O_each_metal_has)": "In at 1.79 Å (4 O), In at 2.27 Å (6 O); nearest O at 2.51 and 2.53 Å", "C_Q_MHz": {"r²SCAN": 0.046, "LAK": 0.048, "HSE06": 0.046}, "η": {"r²SCAN": 0.33, "LAK": 0.33, "HSE06": 0.33}}, {"nucleus": "¹⁷O of atom 166", "is": "the most changed O within 4 Å", "neighbours_(and_how_many_O_each_metal_has)": "In at 2.10 Å (6 O), In at 2.18 Å (6 O), In at 2.20 Å (4 O), In at 2.22 Å (6 O)", "from_the_defect_Å": 2.53, "in_the_perfect_film": "In at 2.15 Å (5 O), In at 2.19 Å (6 O), In at 2.25 Å (6 O), In at 2.36 Å (6 O)", "moved_from_there_Å": 0.32, "in_the_perfect_film_in_r²SCAN": {"C_Q_MHz": 2.65, "η": 0.48}, "C_Q_MHz": {"r²SCAN": -1.67, "LAK": -1.59, "HSE06": -1.76}, "η": {"r²SCAN": 0.52, "LAK": 0.52, "HSE06": 0.48}}, {"nucleus": "¹¹⁵In of atom 23", "is": "the nearest metal to an H on metal", "neighbours": "O at 2.08, 2.10, 2.20 and 2.25 Å; H at 1.79 Å; nearest metal In at 3.17 Å", "from_the_defect_Å": 1.79, "in_the_perfect_film": "O at 2.05, 2.06, 2.15, 2.18 and 2.34 Å; nearest metal Ga at 3.07 Å", "moved_from_there_Å": 0.55, "in_the_perfect_film_in_r²SCAN": {"C_Q_MHz": -339, "η": 0.88}, "C_Q_MHz": {"r²SCAN": 224, "LAK": 221, "HSE06": 236}, "η": {"r²SCAN": 0.62, "LAK": 0.64, "HSE06": 0.61}}], "other_atoms_within_4_Å": {"columns": "the atom (and its neighbours), its distance from the defect in Å, C_Q in MHz in the perfect film in r²SCAN, the same here in r²SCAN, LAK and HSE06, and η here in r²SCAN", "rows": ["In 40 (6 O and 1 H, was 6 O) 2.27 205 203 199 211 0.74", "O 148 (In3Ga, was In2Ga) 2.51 4.71 4.93 4.56 5.21 0.53", "Ga 67 (4 O) 2.54 13.9 18.8 18.8 19.4 0.10", "O 110 (InGa2) 2.59 4.55 5.41 5.10 5.61 0.47", "O 164 (In4) 2.91 -1.70 -1.25 -1.13 -1.37 0.41", "O 130 (In2Ga) 2.91 -6.05 -6.10 -5.78 -6.32 0.90", "O 101 (InGa2) 2.94 5.15 5.22 4.92 5.44 0.52", "O 82 (In2Ga) 3.09 4.81 4.84 4.47 5.10 0.56", "In 37 (6 O) 3.16 -213 217 215 227 0.81", "O 80 (In2Ga) 3.18 4.28 4.50 4.16 4.72 0.44", "O 171 (In2Ga) 3.32 5.04 5.53 5.05 5.82 0.19", "O 144 (In3) 3.44 2.11 2.28 2.02 2.45 0.53", "Ga 65 (4 O) 3.46 -17.8 -17.3 -17.4 -18.1 0.64", "In 16 (5 O) 3.56 391 367 362 387 0.08"]}, "run_times": ["r²SCAN ground state, with core levels and field gradients, in VASP, 2 runs (180 to 181 atoms): 636 to 1,107 s each on 16 vCPUs (AMD EPYC, Intel Xeon).", "LAK ground state, with core levels and field gradients, in VASP (181 atoms): 958 s on 16 vCPUs (AMD EPYC).", "HSE06 ground state, with core levels and field gradients, in VASP (181 atoms): 2,805 s on 16 vCPUs (Intel Xeon)."]}